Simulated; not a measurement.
{"formula": "Ti2O3", "space_group": "C2/m", "property": "Bader charges", "method": {"name": "r²SCAN+U (U = 1.4 eV on Ti), with Bader's analysis of the density", "program": "our DFT code", "known_error": "In our tests on over 100 crystals, our DFT code's and VASP's mean charges of an element differed by 0.01 e in the median, and by about 0.3 e at most, in perchlorates, where our DFT code's match a calculation with all the electrons."}, "notes": ["A Bader charge is not an oxidation state: in a salt it's usually smaller, and in an alloy it also counts how the atoms share the space.", "Our own script averages the atoms' charges, and gives any maximum of the density on a bond between two like atoms of a non-metal or metalloid to those atoms.", "The remaining notes are on the crystal's structure and ground state.", "r²SCAN+U can choose the wrong magnetic order, or give one to a crystal that really has none.", "A U can give moments to a compound with one d electron that really has none, as it does the metal SrVO₃, and VO₂, whose ions really pair.", "With a U, an order of the d orbitals can distort a crystal far more than it really does."], "values": {"mean_charges_e": {"Ti": 2.03, "O": -1.35}, "mean_basin_volumes_Å3": {"Ti": 7.9, "O": 11.1}}, "structure": {"cell": {"a": 9.679, "b": 2.907, "c": 6.994, "beta": 92.84}, "sites": [["Ti", "2a", 0, 0, 0], ["Ti", "2c", 0, 0, 0.5], ["Ti", "4i", 0.2467, 0, 0.2656], ["O", "4i", 0.1018, 0, 0.7546], ["O", "4i", 0.3548, 0, 0.5506], ["O", "4i", 0.3587, 0, 0.9141]], "relaxed_in": "r²SCAN+U (U = 1.4 eV on Ti)", "starting_structure": "a calculated one from the Open Quantum Materials Database"}, "ground_state": {"method": "r²SCAN+U", "program": "our DFT code", "energy_above_hull_meV_per_atom": 57, "magnetic_order": "antiferromagnetic"}, "notes_on_the_results": {"notes": ["The remaining notes are on the crystal's structure and ground state.", "The crystal's relaxation began in space group Fdd2 with 10 atoms in the primitive cell, and didn't keep that symmetry.", "The crystal lies 57 meV per atom above another structure of this formula, one from OQMD in space group Immm.", "Another structure of this formula, one from the Materials Project in space group C2/c, lies 45 meV per atom below the crystal."]}, "run_times": {"this_property": ["Our DFT code, r²SCAN+U single point with Bader charges (20 atoms, 210 k-points, spin-polarised): 2.7 min on 16 vCPUs (AMD EPYC)."]}}